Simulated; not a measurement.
{"formula": "Sc6Sb2P", "space_group": "P-62m", "property": "plasma frequency and Fermi velocity", "method": {"name": "r²SCAN", "program": "The DFT code and BoltzTraP2 26.3.1", "known_error": "In our tests on 28 metals, its plasma frequencies missed the measured ones by 13% in the median and were mostly too high, most of all in the magnets Fe and FeSn, at 1.7 and 2.6 times the measured."}, "notes": ["BoltzTraP2 interpolated the bands from 190 irreducible k-points. The sums over the Fermi surface are at 300 K, without spin–orbit coupling. The plasma frequency is Drude's, unscreened. All electrons are taken to have one mean free path λ, which isn't calculated. Correlations that make electrons heavier are left out.", "These are the figures of the magnetic order that is given, and can change much with that order."], "caution": "The crystal's structure or ground state is in some doubt; see the notes after the results.", "structure": {"cell": {"a": 7.556, "c": 3.918}, "sites": [["Sc", "3f", 0.2415, 0, 0], ["Sc", "3g", 0.606, 0, 0.5], ["Sb", "2c", "1/3", "2/3", 0], ["P", "1b", 0, 0, 0.5]], "relaxed_in": "r²SCAN", "starting_structure": "a calculated one from the Alexandria database"}, "values": {"plasma_frequency_eV": 1.83, "rms_fermi_velocity_1e5_m_per_s": 2.0, "resistivity_times_mean_free_path_1e-16_ohm_m2": 32.5, "lowest_plasma_frequency_eV": 1.39, "highest_plasma_frequency_eV": 2.49, "resistivity_times_mean_free_path_along_best_axis_1e-16_ohm_m2": 17.7, "resistivity_times_mean_free_path_along_worst_axis_1e-16_ohm_m2": 56.1, "spin_polarisation_of_current_percent": 42}, "ground_state": {"method": "r²SCAN", "program": "dft", "energy_above_hull_meV_per_atom": 27, "magnetic_order": "ferromagnetic", "kind_of_order_is_decided_in_this_method": false}, "notes_on_the_results": {"notes": ["The plasma frequency is 1.39 eV in the ab plane and 2.49 along c, with a root mean square of 1.83.", "The resistivity times λ is 56.1 × 10⁻¹⁶ Ω m² in the ab plane and 17.7 along c, with a harmonic mean of 32.5.", "The mean plasma frequency is 1.54 eV for the majority spin and 0.98 eV for the minority spin, which add in squares. In these sums the two spins have 0.38 and 0.31 states per eV and atom, with root-mean-square velocities of 2.26 and 1.61 × 10⁵ m/s. With one relaxation time, the current's spin polarisation is 42%, in favour of the majority spin.", "The remaining notes are on the crystal's structure and ground state.", "The magnetic order is undecided, since the lowest states are too close to rank with confidence. DFT often gives a metal weak moments that the real one lacks, so this one's may not be real.", "In its magnetic order, a distortion shifts atoms by up to 0.02 Å, which is averaged out in the structure that is given."]}, "run_times": {"this_property": ["r²SCAN single point with band energies, 3 runs (9 atoms, 624 k-points, spin-polarised): from 62 s (bands at 73 k-points) to 68 s (bands at 320 k-points) on 16 vCPUs (AMD EPYC), summing to 3.2 min.", "BoltzTraP2, band interpolation and Boltzmann transport, 2 runs (9 atoms, 13 bands): 5 s (190 irreducible k-points) and 6 s (73 irreducible k-points) on 4 vCPUs (AMD EPYC).", "Together these used 52 vCPU-minutes."]}}